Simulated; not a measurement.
{"formula": "TiZn2", "space_group": "P6_3/mmc", "property": "core-level shift in X-ray photoemission", "of": {"line": "Zn 2p", "reference": "zinc, in space group 194"}, "method": {"name": "r²SCAN without spin–orbit coupling, with a core electron lifted to the Fermi level on one atom in a supercell of 36 atoms, and the valence electrons relaxed (ΔSCF). Our own script subtracts the reference crystal's result", "program": "VASP 6.6.1", "known_error": "Our only tests on magnets were ten lines of Fe, Co, Ni, NiO, Co₃Sn₂S₂, CuBi₂O₄ and VN (to which r²SCAN gives moments), of which divalent Cu's lay 1.5 eV below the measured one, and the others from 0.7 below to 0.4 above, while in ionic oxides without moments most lines were about 1 eV too high."}, "notes": ["The sites of Zn are numbered as the structure lists them, and a value without a site is the mean over its atoms.", "A positive shift is a higher binding energy than the reference's. The initial-state part is from the level's depth in the ground state, and the screening part is positive where the hole is screened less well than in the reference. Satellites, vibrations and surfaces are left out.", "The level's depth is from the crystal's own cell, and the screening part from two runs of the supercell with the same settings, with the hole and without. There the hole's atom is a species of its own, and the others may have softer PAW files.", "The reference was calculated at its measured structure.", "The remaining notes are on the crystal's structure and ground state.", "r²SCAN can give a metal moments that are too large, or that the real one lacks, and can choose the wrong order."], "structure": {"cell": {"a": 5.022, "c": 8.108}, "sites": [["Ti", "4f", "1/3", "2/3", 0.0654], ["Zn", "2a", 0, 0, 0], ["Zn", "6h", 0.8287, 0.6574, 0.25]], "relaxed_in": "r²SCAN", "starting_structure": "a measured one from the Crystallography Open Database"}, "values": {"binding_energy_from_the_fermi_level_eV": 1021.4, "binding_energy_shift_eV": -0.4, "initial_state_part_eV": -0.16, "screening_part_eV": -0.24, "binding_energy_from_the_fermi_level_by_site_eV": {"Zn1": 1021.4, "Zn2": 1021.4}, "binding_energy_shift_by_site_eV": {"Zn1": -0.4, "Zn2": -0.4}, "initial_state_part_by_site_eV": {"Zn1": -0.18, "Zn2": -0.15}, "screening_part_by_site_eV": {"Zn1": -0.22, "Zn2": -0.24}, "counted_from": "the Fermi level", "reference_counted_from": "the Fermi level"}, "ground_state": {"method": "r²SCAN", "program": "our DFT code", "energy_above_hull_meV_per_atom": 0, "magnetic_order": "ferromagnetic"}, "notes_on_the_results": {"notes": ["The spins were started in the crystal's ferromagnetic order. The reference, zinc, is calculated with no moments allowed, so any shift includes what the moments themselves do."]}, "run_times": {"this_property": ["VASP, r²SCAN ground state with its core levels, 2 runs: 24 s (2 atoms, 8,750 k-points) and 7.2 min (12 atoms, 600 k-points, spin-polarised) on 16 vCPUs (AMD EPYC).", "VASP, r²SCAN ΔSCF core-level binding energy from a ground state and a core-hole run, 3 runs (36 atoms, 4×4×4 k-mesh): from 4.3 min to 19 min (spin-polarised) on 16 vCPUs (AMD EPYC), summing to 35 min.", "Together these used 11 vCPU-hours.", "Its runs, timed or not, include those on its reference."]}}